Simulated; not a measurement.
{"formula": "PdRh5Te8", "space_group": "F-43m", "property": "Bader charges", "method": {"name": "r²SCAN, with Bader's analysis of the density", "program": "our DFT code", "known_error": "In our tests on over 100 crystals, our DFT code's and VASP's mean charges of an element differed by 0.01 e in the median, and by about 0.3 e at most, in perchlorates, where our DFT code's match a calculation with all the electrons."}, "notes": ["Sites are numbered by element in the order of the structure's list, and are given only where an element's atoms differ by 0.05 e or more.", "A Bader charge is not an oxidation state: in a salt it's usually smaller, and in an alloy it also counts how the atoms share the space.", "Our own script averages the atoms' charges, and gives any maximum of the density on a bond between two like atoms of a non-metal or metalloid to those atoms.", "Electrons between the atoms, as in an electride, count as an atom's unless the density has a maximum there.", "The values leave out spin–orbit coupling."], "structure": {"cell": {"a": 11.028}, "sites": [["Pd", "4a", 0, 0, 0], ["Rh", "4c", 0.25, 0.25, 0.25], ["Rh", "16e", 0.6253, 0.6253, 0.6253], ["Te", "16e", 0.3832, 0.3832, 0.3832], ["Te", "16e", 0.864, 0.864, 0.864]], "relaxed_in": "r²SCAN", "starting_structure": "a calculated one from the Alexandria database"}, "values": {"mean_charges_e": {"Pd": -0.23, "Rh": -0.21, "Te": 0.16}, "charges_of_unlike_sites_e": {"Rh1": -0.26, "Rh2": -0.2}, "mean_basin_volumes_Å3": {"Pd": 23.8, "Rh": 18.9, "Te": 27.1}}, "ground_state": {"method": "r²SCAN", "program": "our DFT code", "energy_above_hull_meV_per_atom": 0, "magnetic_order": "none"}, "run_times": {"this_property": ["Our DFT code, r²SCAN single point with Bader charges (14 atoms, 7×7×7 k-mesh): 45 s on 4 vCPUs (AMD EPYC)."]}}